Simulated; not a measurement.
{"material": "amorphous SiO₂/largely crystalline HfO₂ with an oxide layer of 75% Cs and 25% Ga", "family": "dipole layers between amorphous silica and largely crystalline hafnia", "design": {"dopant": "Ga", "codopant": "Cs", "share": 75}, "added_cations_1e14_per_cm2": {"Cs": 5.44, "Ga": 1.81}, "method": "Learned potentials made this structure. NEP89 quenched the two films, and PET-MAD relaxed them, and then, with every mass set to 25 u, melted the middle of the stack at 5000 K, held it at 3200 K for 4.5 ps, cooled it to 1400 K in 9 ps and then to 100 K, and relaxed it. r²SCAN at 500 eV (PAW, Γ point, dipole correction) then relaxed it for up to 12 steps, towards 0.12 eV/Å. Atoms tagged 0 stayed where the potentials put them, and those tagged 2 moved as one body. The undoped stacks' and crystalline oxides' values were calculated beforehand in the DFT code, with the same PAW files. A threshold shift is the vacuum step of a blank, which is the same stack with a layer of HfO₂, less this stack's.", "check_against_measurements": "This method missed its check: for six elements, differences between mean shifts were 0.32 V off, where 0.25 was allowed and predicting no change gives 0.44. That supports a large change's direction, and not its size. The other quantities are unchecked. No measured shift was compared for Cs. No measured shift was compared for Ga.", "limits": "There is no silicon channel, gate metal or fixed charge, and the layer was put at the interface by hand. The potentials have no explicit long-range electrostatics. PET-MAD's energies favour large dipoles more than r²SCAN's do, so it probably exaggerates differences between layers. The slab's free faces can set its gap. The melt's height is fixed by an assumed volume for each oxide, which the added thickness mostly repeats.", "note": "This is one small glass. Its step scatters from glass to glass by 0.6 to 1.2 V, depending on the layer, so only the mean of many is a prediction. A state's shares are as the DFT code divides it among the atoms, and another division would give other shares.", "zero_of_the_shifts": "The blank only adds HfO₂ to HfO₂, which should shift nothing, yet its vacuum step lies 0.26 ± 0.05 V from that of the stack with no layer, for an unknown cause. So the zero of these shifts is unsure by about that much, and those from the blank were mostly more negative than the measured ones.", "threshold_shift_of_all_cells_V": {"mean": -1.679, "standard_error": 0.126, "cells": 123, "mean_from_the_stack_with_no_layer": -1.419}, "r2SCAN": {"vacuum_step_hafnia_less_silica_eV": -2.013, "slab_gap_eV": 3.644, "highest_filled_state_shares": {"Si": 0.03, "O": 0.94, "Hf": 0.0, "Cs": 0.02, "Ga": 0.0}, "lowest_empty_state_shares": {"Si": 0.0, "O": 0.39, "Hf": 0.61, "Cs": 0.0, "Ga": 0.0}, "threshold_shift_V": 0.218, "largest_force_left_eV_per_angstrom": 0.081, "dopants": {"Cs": {"effective_coordination_number": 5.85, "oxygen_bond_angstrom": 3.143, "share_of_its_oxygens_on_Si": 0.52, "share_of_its_oxygens_on_Hf": 0.48}, "Ga": {"effective_coordination_number": 3.74, "oxygen_bond_angstrom": 1.845, "share_of_its_oxygens_on_Si": 0.5, "share_of_its_oxygens_on_Hf": 0.5}}, "Si_O_Si_bridges": 47, "oxygens_on_one_Si": 4, "O_O_bonds": 0}, "structure_from_the_learned_potentials": {"cell_angstrom": [10.5, 10.5, 30.0], "elements": "Si O O Si O O Si O O O O O O O O O O O Si Si O Si O O O O Si Si O O Si O O Si Si O Si O Si Si O O O O Si Si O O O O O O O Si Si O O O Si Si Si O O Si O O O Si O O O Si O O O O Hf O O O O Hf O O O O Hf O O O O O O Hf O Hf O O Hf O O O O Hf Hf Hf Hf Hf O Hf Hf Hf Hf O Hf Hf Hf O Hf O O O O Hf O Hf O O O O O O O O O O Hf O O Hf O Hf O O O O Cs Ga Cs O O Cs O Ga Cs Cs O Cs", "tags": "00100110100011011001000010011011101100100111100001101101110010010111010111121121111211222212122221221222112121112122112211122111221212221122211211111111111111", "positions_angstrom": [[9.808, 4.388, 6.032], [6.827, 3.411, 7.826], [8.214, 5.332, 11.615], [0.954, 9.727, 6.48], [6.502, 7.398, 5.484], [5.22, 7.492, 9.646], [2.884, 4.392, 9.008], [2.878, 5.903, 8.388], [9.764, 9.336, 11.622], [0.759, 0.532, 5.494], [5.803, 4.938, 6.036], [9.678, 7.114, 7.488], [3.213, 3.834, 13.018], [5.317, 10.032, 9.915], [9.866, 4.404, 7.647], [2.849, 7.997, 9.628], [8.855, 1.255, 11.872], [4.779, 7.23, 7.321], [6.358, 0.833, 6.468], [8.587, 10.292, 11.096], [8.28, 4.0, 5.638], [10.03, 7.358, 5.924], [0.396, 3.266, 5.54], [7.738, 0.859, 7.366], [6.285, 4.894, 10.031], [0.888, 8.255, 5.798], [6.811, 3.658, 6.23], [0.119, 8.345, 12.585], [1.669, 8.398, 11.978], [4.859, 0.7, 7.184], [10.474, 4.046, 9.095], [1.074, 5.238, 12.445], [4.324, 8.767, 11.81], [3.263, 0.778, 7.618], [5.853, 3.593, 9.117], [3.367, 6.415, 11.84], [3.914, 7.117, 8.664], [10.159, 9.804, 7.502], [5.726, 8.652, 10.849], [6.037, 6.415, 6.679], [4.265, 3.652, 8.645], [9.708, 3.719, 12.425], [5.811, 2.186, 9.961], [1.503, 3.705, 8.631], [2.596, 5.034, 12.093], [0.844, 1.93, 6.345], [7.196, 6.24, 7.838], [6.655, 10.052, 5.487], [10.175, 5.834, 5.358], [2.828, 4.187, 10.659], [10.393, 5.265, 10.168], [2.39, 1.992, 6.908], [9.881, 6.881, 12.44], [4.684, 0.972, 10.182], [7.415, 8.677, 5.881], [0.155, 8.774, 14.111], [9.878, 2.789, 9.952], [3.354, 1.075, 9.207], [9.21, 0.554, 8.014], [8.287, 7.394, 8.256], [10.007, 2.392, 11.545], [6.299, 2.237, 5.623], [8.869, 8.301, 5.237], [3.028, 7.926, 11.26], [10.222, 1.77, 7.544], [8.197, 7.214, 9.836], [7.14, 9.614, 11.415], [7.201, 6.18, 10.705], [7.6, 8.695, 7.523], [8.876, 0.176, 9.542], [2.43, 9.941, 7.148], [9.94, 5.326, 11.79], [4.845, 0.586, 18.924], [5.8, 8.537, 17.206], [6.22, 5.184, 21.163], [6.296, 9.018, 24.752], [4.694, 6.431, 20.527], [7.957, 5.576, 19.126], [2.798, 9.02, 24.754], [9.822, 0.11, 21.105], [6.236, 7.768, 20.509], [9.913, 9.472, 19.208], [1.402, 8.501, 19.99], [4.543, 6.615, 22.75], [1.516, 6.111, 18.712], [0.855, 0.741, 18.992], [4.541, 2.617, 24.326], [9.794, 6.579, 24.711], [1.045, 9.339, 22.941], [2.795, 3.766, 24.763], [6.31, 0.105, 21.017], [6.292, 1.324, 24.697], [7.887, 8.813, 18.913], [2.795, 10.454, 23.22], [1.037, 1.369, 22.741], [6.297, 10.455, 23.224], [4.541, 1.364, 22.74], [4.084, 3.112, 19.656], [9.796, 10.459, 23.227], [9.796, 9.022, 24.758], [9.827, 5.277, 21.165], [4.546, 9.337, 22.935], [8.045, 1.368, 22.744], [4.546, 7.871, 24.33], [0.739, 1.785, 20.702], [4.848, 6.792, 17.062], [1.042, 2.617, 24.331], [0.843, 6.636, 20.578], [6.29, 3.766, 24.754], [8.066, 4.339, 20.625], [8.076, 1.125, 20.5], [2.147, 8.264, 18.09], [8.047, 7.871, 24.331], [3.01, 7.254, 16.536], [6.293, 5.206, 23.23], [2.793, 5.206, 23.236], [4.867, 1.686, 20.676], [0.245, 8.704, 17.579], [1.045, 7.873, 24.336], [9.793, 1.326, 24.701], [4.089, 8.058, 19.244], [2.743, 10.063, 17.385], [5.765, 5.768, 15.801], [9.795, 5.209, 23.237], [8.048, 6.617, 22.749], [2.807, 1.143, 18.519], [2.817, 5.674, 21.015], [1.396, 3.455, 20.004], [8.046, 4.091, 22.944], [8.049, 9.34, 22.938], [4.512, 5.522, 18.671], [2.795, 6.578, 24.707], [2.592, 2.861, 17.504], [2.791, 1.324, 24.692], [1.044, 4.092, 22.949], [6.298, 6.575, 24.701], [5.827, 9.23, 19.05], [9.363, 2.708, 20.619], [4.54, 4.088, 22.938], [8.043, 2.62, 24.331], [9.792, 3.768, 24.763], [2.695, 4.347, 18.878], [2.831, 0.99, 20.728], [1.041, 6.62, 22.753], [9.619, 7.76, 20.411], [6.415, 7.246, 11.647], [6.27, 3.316, 17.357], [7.938, 7.246, 19.93], [0.433, 6.082, 15.52], [6.751, 2.675, 20.323], [4.063, 1.309, 11.668], [10.296, 0.58, 15.786], [1.008, 1.833, 11.885], [2.688, 2.452, 11.862], [3.149, 9.686, 14.397], [6.392, 3.342, 12.891], [8.645, 0.627, 18.731], [7.456, 7.802, 14.336]]}, "structure_after_r2SCAN": {"cell_angstrom": [10.5, 10.5, 30.0], "elements": "Si O O Si O O Si O O O O O O O O O O O Si Si O Si O O O O Si Si O O Si O O Si Si O Si O Si Si O O O O Si Si O O O O O O O Si Si O O O Si Si Si O O Si O O O Si O O O Si O O O O Hf O O O O Hf O O O O Hf O O O O O O Hf O Hf O O Hf O O O O Hf Hf Hf Hf Hf O Hf Hf Hf Hf O Hf Hf Hf O Hf O O O O Hf O Hf O O O O O O O O O O Hf O O Hf O Hf O O O O Cs Ga Cs O O Cs O Ga Cs Cs O Cs", "tags": "00100110100011011001000010011011101100100111100001101101110010010111010111121121111211222212122221221222112121112122112211122111221212221122211211111111111111", "positions_angstrom": [[9.808, 4.388, 6.032], [6.827, 3.411, 7.826], [8.242, 5.316, 11.597], [0.954, 9.727, 6.48], [6.502, 7.398, 5.484], [5.226, 7.474, 9.641], [2.879, 4.384, 8.99], [2.878, 5.903, 8.388], [9.799, 9.322, 11.553], [0.759, 0.532, 5.494], [5.803, 4.938, 6.036], [9.678, 7.114, 7.488], [3.212, 3.816, 12.996], [5.338, 10.017, 9.924], [9.866, 4.404, 7.647], [2.858, 8.011, 9.604], [8.871, 1.232, 11.877], [4.779, 7.23, 7.321], [6.358, 0.833, 6.468], [8.6, 10.28, 11.084], [8.28, 4.0, 5.638], [10.03, 7.358, 5.924], [0.396, 3.266, 5.54], [7.738, 0.859, 7.366], [6.3, 4.874, 10.033], [0.888, 8.255, 5.798], [6.811, 3.658, 6.23], [0.139, 8.338, 12.532], [1.688, 8.361, 11.946], [4.859, 0.7, 7.184], [10.484, 4.032, 9.083], [1.086, 5.237, 12.435], [4.339, 8.729, 11.798], [3.263, 0.778, 7.618], [5.853, 3.579, 9.118], [3.384, 6.378, 11.784], [3.914, 7.117, 8.664], [10.159, 9.804, 7.502], [5.74, 8.626, 10.842], [6.037, 6.415, 6.679], [4.265, 3.652, 8.645], [9.736, 3.706, 12.419], [5.806, 2.172, 9.954], [1.506, 3.692, 8.598], [2.599, 5.009, 12.066], [0.844, 1.93, 6.345], [7.196, 6.24, 7.838], [6.655, 10.052, 5.487], [10.175, 5.834, 5.358], [2.797, 4.153, 10.638], [10.423, 5.25, 10.156], [2.39, 1.992, 6.908], [9.902, 6.876, 12.404], [4.694, 0.952, 10.184], [7.415, 8.677, 5.881], [0.166, 8.787, 14.05], [9.886, 2.78, 9.948], [3.359, 1.058, 9.211], [9.21, 0.554, 8.014], [8.287, 7.394, 8.256], [10.014, 2.376, 11.538], [6.299, 2.237, 5.623], [8.869, 8.301, 5.237], [3.048, 7.897, 11.231], [10.222, 1.77, 7.544], [8.212, 7.204, 9.833], [7.166, 9.575, 11.41], [7.222, 6.159, 10.691], [7.6, 8.695, 7.523], [8.866, 0.178, 9.536], [2.43, 9.941, 7.148], [9.962, 5.314, 11.771], [5.105, 0.365, 18.685], [6.006, 8.314, 16.922], [6.477, 5.011, 20.922], [6.549, 8.857, 24.513], [4.948, 6.248, 20.283], [8.207, 5.318, 18.837], [3.051, 8.86, 24.515], [10.06, -0.083, 20.858], [6.521, 7.548, 20.185], [10.152, 9.284, 18.949], [1.649, 8.314, 19.763], [4.796, 6.454, 22.51], [1.753, 5.915, 18.482], [1.098, 0.568, 18.752], [4.794, 2.456, 24.086], [10.047, 6.418, 24.471], [1.298, 9.179, 22.701], [3.048, 3.605, 24.524], [6.562, -0.084, 20.787], [6.545, 1.163, 24.457], [8.149, 8.602, 18.564], [3.048, 10.294, 22.981], [1.29, 1.208, 22.502], [6.55, 10.294, 22.984], [4.794, 1.204, 22.501], [4.304, 2.819, 19.297], [10.049, 10.298, 22.987], [10.049, 8.862, 24.519], [10.066, 5.103, 20.924], [4.799, 9.177, 22.695], [8.298, 1.207, 22.505], [4.799, 7.71, 24.091], [0.981, 1.594, 20.465], [5.056, 6.561, 16.815], [1.295, 2.456, 24.091], [1.095, 6.444, 20.338], [6.542, 3.605, 24.514], [8.315, 4.144, 20.386], [8.317, 0.944, 20.27], [2.412, 8.098, 17.871], [8.3, 7.71, 24.092], [3.22, 7.045, 16.322], [6.546, 5.045, 22.99], [3.046, 5.046, 22.997], [5.123, 1.472, 20.42], [0.522, 8.559, 17.336], [1.298, 7.712, 24.096], [10.046, 1.166, 24.462], [4.341, 7.864, 19.009], [3.028, 9.895, 17.196], [5.947, 5.509, 15.56], [10.048, 5.048, 22.998], [8.301, 6.456, 22.509], [3.053, 0.996, 18.299], [3.074, 5.481, 20.784], [1.678, 3.251, 19.786], [8.298, 3.93, 22.704], [8.302, 9.179, 22.699], [4.748, 5.306, 18.442], [3.048, 6.417, 24.468], [2.75, 2.691, 17.233], [3.044, 1.163, 24.452], [1.297, 3.932, 22.709], [6.551, 6.415, 24.462], [6.079, 9.02, 18.753], [9.613, 2.522, 20.374], [4.793, 3.928, 22.699], [8.296, 2.459, 24.091], [10.045, 3.607, 24.524], [2.926, 4.152, 18.609], [3.079, 0.79, 20.507], [1.294, 6.459, 22.514], [9.86, 7.542, 20.082], [6.422, 7.213, 11.632], [6.519, 3.087, 17.1], [8.199, 7.02, 19.552], [0.475, 6.069, 15.421], [6.981, 2.492, 20.095], [4.067, 1.281, 11.668], [10.4, 0.589, 15.659], [1.015, 1.81, 11.871], [2.695, 2.43, 11.837], [3.199, 9.66, 14.281], [6.314, 3.557, 12.995], [8.859, 0.448, 18.493], [7.552, 7.857, 14.222]]}, "run_times": ["melt and quench of 2 cells with the learned potential PET-MAD, 64 runs (158 atoms): 3,193 to 6,081 s each on 4 vCPUs (AMD EPYC).", "r²SCAN relaxation, 125 runs (158 atoms): 126 to 1,366 s each on 16 vCPUs (AMD EPYC, Intel Xeon).", "HSE06 single point, 4 runs (158 atoms): 643 to 978 s each on 16 vCPUs (AMD EPYC, Intel Xeon)."]}